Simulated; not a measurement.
{"formula": "Sr3CaO4", "space_group": "Cmmm", "property": "self-trapping of a carrier as a small polaron", "of": {"carrier": "electron"}, "method": {"name": "r²SCAN supercell at one k-point, searched from several distortions in PBEsol, with the carrier's self-interaction avoided by taking its energy from an orbital of the distorted, neutral cell and its forces from a run with a twentieth of it", "program": "VASP 6.6.1, with our DFT code for the permittivities", "known_error": "In 34 cases in oxides and halides, of which only three were free holes, it agreed with measurement on whether a carrier traps itself."}, "notes": ["A starting distortion around a single atom was calculated for Sr and Ca, and for no other element.", "Only a few of the crystal's bonds and sites were distorted, so a trap elsewhere isn't ruled out.", "The remaining notes are on the crystal's structure and ground state.", "The gap in r²SCAN is typically 20 to 30% too narrow, by our tests."], "values": {"trapping_energy_eV": 0.0}, "structure": {"cell": {"a": 7.181, "b": 10.146, "c": 3.587}, "sites": [["Sr", "2a", 0, 0, 0], ["Sr", "4f", 0.25, 0.25, 0.5], ["Ca", "2b", 0.5, 0, 0], ["O", "4h", 0.2589, 0, 0.5], ["O", "4i", 0, 0.2551, 0]], "relaxed_in": "r²SCAN", "starting_structure": "a calculated one from the Alexandria database"}, "ground_state": {"method": "r²SCAN", "program": "our DFT code", "energy_above_hull_meV_per_atom": 27, "magnetic_order": "none"}, "notes_on_the_results": {"notes": ["The supercell has 48 atoms, and its images lie 9.5 Å apart. In that cell, at one mean-value k-point, away from Γ, VASP relaxed four starting distortions with PBEsol, in which none bound the electron, and then the likeliest of them with r²SCAN. In r²SCAN, at that k-point, the undistorted cell's lowest empty orbital is 72% on Sr and 23% on Ca, counting only what lies within spheres about the atoms, which would miss much of it if it is s-like.", "No self-trapped electron was found. From the likeliest starting structure it spread too far to count as localised in both functionals, even when the forces that it exerts on the atoms were artificially increased. So the trapping energy is given as 0. A large polaron, wider than the cell, isn't ruled out."]}, "run_times": {"this_property": ["Our DFT code, r²SCAN single point (8 atoms, 80 k-points): 5 s on 4 vCPUs (AMD EPYC).", "Our DFT code, r²SCAN DFPT Γ-point phonons, permittivity and Born charges with their ground state (8 atoms, 80 k-points, further k-points of its own for the field's response): 9 s on 16 vCPUs (AMD EPYC)."]}}